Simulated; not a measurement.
{"formula": "Cu3SbSe3", "space_group": "Pnma", "property": "point defect", "of": {"defect": "Mg on Cu's site", "site": ["Cu", "8d", 0.1034, 0.0508, 0.2269]}, "method": {"name": "r²SCAN supercell at one k-point, searched from several starting structures in PBEsol, corrected for its size, and set against HSE06's band edges", "program": "VASP 6.6.1, with our DFT code for the band edges and the permittivity, and pydefect 0.10.1 for the correction"}, "notes": ["Charges from +1 to −1 were calculated, in a supercell of 56 atoms whose images lie 10.5 Å apart. There, at one mean-value k-point, away from Γ, VASP relaxed twelve defect structures with PBEsol, and then, with r²SCAN, the best at each charge that the defect held. A relaxation stops, often at its first step in the second functional, once it is predicted to gain under 4 meV more in the first or 8 meV in the second, and that gain is counted. One that runs out of steps may have up to 50 meV left. The size correction (after Kumagai and Oba) uses a static permittivity of 12.2 to 18.9 by axis. Of two sites it is on the one that is lowest at a charge of +1, by 0.05 eV in PBEsol. Its other charges were started only there, and on another site its levels may differ.", "This Mg has its usual valence at a charge of +1, so at −1 the last electrons may be trapped on the host's atoms beside it, or lie in its own 3s shell. Only the nearest neighbours are listed, so longer bonds may be left out.", "The remaining notes are on the crystal's structure and ground state.", "r²SCAN puts Cu's and Ag's filled d levels too high, so such a compound's gap is typically 0.6 to 1.1 eV too narrow, and can close."], "caution": "Some of these results are doubtful; see the notes after them.", "structure": {"cell": {"a": 8.017, "b": 10.604, "c": 6.829}, "sites": [["Cu", "4c", 0.209, 0.25, 0.0532], ["Cu", "8d", 0.1034, 0.0508, 0.2269], ["Sb", "4c", 0.2472, 0.25, 0.6165], ["Se", "4c", 0.0089, 0.25, 0.3555], ["Se", "8d", 0.1576, 0.0598, 0.8449]], "relaxed_in": "r²SCAN", "starting_structure": "a measured one from the Crystallography Open Database"}, "values": {"host_band_gap_eV": 1.32, "stable_charges": [1, -1], "transition_levels": [{"charges": "+1/-1", "above_valence_band_eV": 1.15, "below_conduction_band_eV": 0.17}], "formation_energy_with_fermi_level_at_valence_band_top_eV": {"+1": 0.33, "-1": 2.62}, "formation_energy_with_fermi_level_in_mid_gap_eV": 0.99, "growth_for_these_energies": {"favours_the_defect": "most", "chemical_potentials_from_elements_at_0_K_eV": {"Mg": -2.47, "Cu": 0.0}, "in_equilibrium_with": ["the phases into which the crystal would decompose, in its place", "elemental Cu", "solid Cu₃Se₂ from the Materials Project", "solid MgSe from the Materials Project"]}}, "ground_state": {"method": "r²SCAN", "program": "our DFT code", "energy_above_hull_meV_per_atom": 31, "magnetic_order": "none"}, "notes_on_the_results": {"notes": ["Aligned by the mean electrostatic potential, HSE06's valence-band top lies 0.57 eV below r²SCAN's, and its conduction-band bottom 0.02 eV above r²SCAN's, whose gap is 0.73 eV with the supercell's settings. These values leave out spin–orbit coupling, which narrows the ground state's gap by 0.03 eV. Unless it is said below, a deep level stays put while those edges move, so its depth changes by that edge's shift.", "The level (+1/−1) takes more than one electron at once (negative U), and there the charge 0 lies 0.14 eV higher by a hydrogen-like estimate. At a charge of −1 the electron has a wide orbital made of the band's own states, so that electron's energy is counted from the conduction-band bottom, and moves with it from r²SCAN to HSE06.", "At a charge of +1, it has 4 Se at 2.51 to 2.66 Å and 1 Cu at 2.83 Å, where Cu had 4 Se at 2.39 to 2.65 Å and 1 Cu at 2.57 Å. At a charge of −1, it has 4 Se at 2.53 to 2.59 Å and 1 Cu at 2.89 Å, where Cu had 4 Se at 2.39 to 2.65 Å and 1 Cu at 2.57 Å.", "These energies put the crystal 31 meV per atom above its competing phases of other formulas, so it is taken as level with them, which narrows the chemical potentials' range or fixes them.", "At a charge of −1 the extra electrons spread widely from each of the search's usual starting structures that settled in PBEsol, whose conduction band lies too low. So four distorted starting structures were relaxed again at a k-point where that band lies 0.22 eV higher. None gave a settled structure with those electrons localised in the gap. A DX centre isn't ruled out."], "on_the_method": {"known_error": "Twenty donors' levels were 0.15 eV from measured ones on average, but the seven deeper than 0.1 eV were 0.4 off and the worst 1.4; formation energies were 0.5 eV off for Schottky and Frenkel pairs, nearly all in halides, and a like calculation of neutral oxygen vacancies was 0.8 eV off."}}, "run_times": {"this_property": ["Our DFT code, HSE06 single point with band energies (28 atoms, 36 k-points, bands at 4 k-points): 9.9 min on 32 vCPUs (AMD EPYC).", "Our DFT code, r²SCAN single point with band energies (28 atoms, 54 k-points, bands at 4 k-points): 16 s on 16 vCPUs (AMD EPYC).", "Our DFT code, r²SCAN DFPT Γ-point phonons, permittivity and Born charges with their ground state (28 atoms, 54 k-points, further k-points of its own for the field's response): 7.7 min on 16 vCPUs (AMD EPYC).", "pydefect, finite-size charge corrections, 11 runs: 2 to 4 s each on 4 vCPUs (Intel Xeon), summing to 30 s.", "Its runs, timed or not, include those on the perfect crystal, and any on an element, but not those behind its hull of competing phases."]}}